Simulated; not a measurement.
{"formula": "Ta5Ru4Rh", "space_group": "P4/mmm", "property": "orbital make-up of the electronic states", "method": {"name": "r²SCAN, with Löwdin's projections of the states", "program": "our DFT code", "known_error": "In our tests on 61 crystals, our DFT code and VASP agreed within 0.05 eV on a centre and 1 point on a share nine times in ten, but another choice of orbitals often changes a share by 10 to 60% of itself, and typically moves a centre by 0.1 eV, or by 0.3 for an early metal's d and 0.7 for a metal's p."}, "notes": ["Our DFT code projects the states on free atoms' orbitals, made orthogonal by Löwdin's method, and our own script averages over energy, so counts and shares are approximate.", "A shell's centre is the mean energy of the middle 80% of its filled states, over all its element's atoms, and its marks are the means around their 10% and 90% points. Its count includes its share of the bonds, so a formally empty shell has one too.", "Energies are from the Fermi level, and states are counted down to −12 eV, or −17 for Ta 5d. A shell may have gaps between its marks, so its centre is a mean and needn't be a level. Weight in a distant band can pull a mark far out, and the centre too.", "Densities of states are of both spins, and are converged to about 5%, except beside narrow peaks and in dips. Those at the Fermi level are averaged over about 0.1 eV, so beside a steep edge they take in its tail.", "The rest of the states lies in shells that aren't named, such as most elements' outer s, or in no orbital, as between the atoms. Most metals' empty p shells aren't projected on, so their neighbours' counts and shares take in part of that weight.", "These states are calculated without spin–orbit coupling, which would split Ta 5d."], "structure": {"cell": {"a": 3.014, "c": 17.386}, "sites": [["Ta", "1a", 0, 0, 0], ["Ta", "2g", 0, 0, 0.198], ["Ta", "2g", 0, 0, 0.3949], ["Ru", "2h", 0.5, 0.5, 0.1064], ["Ru", "2h", 0.5, 0.5, 0.2911], ["Rh", "1d", 0.5, 0.5, 0.5]], "relaxed_in": "r²SCAN", "starting_structure": "a calculated one from the Alexandria database"}, "values": {"filled_shells": {"Ta 5d": {"electrons_per_atom": 3.8, "centre_eV": -3.2, "lower_mark_eV": -5.4, "upper_mark_eV": -0.5}, "Ru 4d": {"electrons_per_atom": 7.3, "centre_eV": -3.33, "lower_mark_eV": -5.3, "upper_mark_eV": -1.4}, "Rh 4d": {"electrons_per_atom": 8.2, "centre_eV": -3.26, "lower_mark_eV": -4.9, "upper_mark_eV": -1.3}}, "states_at_the_fermi_level_per_eV_per_atom": 0.76, "mean_states_per_eV_per_atom_in_ranges_from_the_fermi_level": {"−1.5 to 0 eV": 0.6, "−0.3 to 0 eV": 0.82, "0 to 0.3 eV": 0.68, "0 to 1.5 eV": 0.98}, "shares_at_the_fermi_level_percent": {"Ta 5d": 52, "Ru 4d": 32, "Rh 4d": 6, "the rest": 10}, "states_at_the_fermi_level_per_eV_per_atom_of_its_element": {"Ta 5d": 0.79, "Ru 4d": 0.61, "Rh 4d": 0.43}}, "ground_state": {"method": "r²SCAN", "program": "our DFT code", "energy_above_hull_meV_per_atom": 75, "magnetic_order": "none"}, "notes_on_the_results": {"notes": ["Within 1.5 eV of the Fermi level the density of states, per eV and atom and averaged over about 0.1 eV, is highest (1.24) at the upper end of that range. Within 1.5 eV of the Fermi level it is lowest (0.34) at −1.20 eV."]}, "run_times": {"this_property": ["Our DFT code, r²SCAN single point with density of states (10 atoms, 432 k-points, 1,936-point k-mesh for the density of states): 17 s on 16 vCPUs (AMD EPYC)."]}}